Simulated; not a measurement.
{"material": "ZrB₁₂ on GaN(000-1)", "family": "contacts to nitride semiconductors", "design": {"semiconductor": "GaN", "face": "(000-1)", "contact": "ZrB12"}, "name": "ZrB₁₂ on GaN(000-1)", "semiconductor": "GaN", "semiconductor_face": "(000-1)", "contact": "ZrB12", "contact_structure": "relaxed from COD 8100741", "contact_space_group": "Fm-3m", "spin": "none, so any magnetic order is left out", "terminating_element": null, "segregated_element": null, "method": "Periodic cells of alternating semiconductor and contact, each with two interfaces and its own orientation of the contact, which takes the strain. The learned potential PET-MAD chose each cell's endings and arrangement. Our DFT code then relaxed all but the semiconductor's middle in r²SCAN (PAW, 480 eV). A barrier joins r²SCAN's Fermi level to the bulk's HSE06 band edges through the electrostatic potential in that middle, with spin–orbit coupling in the valence edge. It is the named face's, and the interface energy is the mean of that face's and the opposite one's. The interface energy is against the bulk semiconductor and the strained contact, whose strain energy is the learned potential's, at the chemical potentials given, which are in the middle of any range that is left free, and against the pure element for any added atoms. That with no reservoir has each cell at the potentials that favour it least, of those that the two crystals allow. A relaxation has settled once its forces are under 0.12 eV/Å and the next step promises under 0.03 eV, or once they are under 0.35 eV/Å and two steps have gained under 0.03 eV.", "check_against_measurements": {"summary": "This method failed its comparison with measurements on such contacts. Against published electron barriers of 13 contacts on GaN and AlN, it was 1.16 eV off (root mean square), though studies of n-type and p-type layers differ by more than that among themselves. Within one study, the difference between two contacts was 1.00 eV off, which is worse than the 0.42 eV of predicting none. AlGaN₂, BN, most compounds and interface energies are unchecked. That comparison came before the search was made to favour stoichiometric faces, and a rerun of most of its cases was still worse than predicting none. The calculated gaps of GaN and AlN are 3.15 and 5.61 eV, against a measured 3.43 (Liu et al., MRS Proceedings) and 6.02 (Physical Review B 82, 075208, 2010). So these values are this method's, and aren't known to be a real contact's.", "properties": {}}, "notes": ["with one cell, the barrier is that of the arrangement found, and another search could give a different one", "on this polar face the barrier is rough, as the potential's slope in the semiconductor's middle is followed in a straight line to the face", "every interface is clean and at 0 K; the search lets the outer 3 to 4 Å of each crystal mix, which for a reactive metal can take up most or all of the contact, as that may be only 11 Å thick", "the search is short and can miss the lowest arrangement, and the barriers have no image lowering or band bending", "the k-mesh is shifted to leave out the zone's centre, so states at a band's very edge aren't sampled; a negative barrier means that the Fermi level lies in the band, and its size is rough", "VASP supplied the band edges' small steps from the k-mesh to the true extrema, and the spin–orbit shift", "in choosing the cells, any more or less N than a stoichiometric face has was priced at whichever end of the semiconductor's range of chemical potentials favours it least", "the search could add or remove outer atoms, so the element that meets the contact needn't be the one that usually ends this face"], "caution": "Some of these results are doubtful; see the notes after them.", "electron_barrier_eV": -0.05, "hole_barrier_eV": 3.2, "hse06_band_gap_eV": 3.15, "interface_energy_J_per_m2": 0.5, "interface_energy_with_no_reservoir_J_per_m2": 1.1, "values_are": "means over the cells", "cells_without_a_result": 0, "barrier_standard_error_eV": 0.27, "barrier_standard_error_is": "from the 0.27 eV by which such a contact's cells usually scatter", "chemical_potentials_against_the_elements_eV": {"Ga": -0.65, "N": -0.65, "Zr": -1.48, "B": -0.12}, "cells": [{"contact_face": "(111)", "contact_strains_percent": [5.7, 5.7], "area_angstrom2": 26.4, "formula": "B36Ga24N27Zr3", "electron_barrier_eV": -0.05, "hole_barrier_eV": 3.2, "interface_energy_J_per_m2": 0.5, "rough_electron_barrier_at_the_opposite_face_eV": 1.48, "k_mesh": [6, 6, 1], "largest_force_eV_per_angstrom": 0.111, "relaxation_settled": true, "thickest_mixed_layer_angstrom": 0.0, "contact_atoms": 39, "contact_atoms_over_3.6_angstrom_from_the_semiconductors": 20, "structure_from_the_learned_potential": {"lattice_angstrom": [[4.783, 2.761, 0.0], [-4.783, 2.761, 0.0], [-0.0, 0.009, 34.203]], "species": ["B", "B", "B", "B", "B", "B", "B", "B", "B", "Zr", "B", "B", "B", "N", "N", "N", "Ga", "Ga", "Ga", "N", "N", "N", "Ga", "Ga", "Ga", "N", "N", "N", "Ga", "Ga", "Ga", "N", "N", "N", "Ga", "Ga", "Ga", "N", "N", "N", "Ga", "Ga", "Ga", "N", "N", "N", "Ga", "Ga", "Ga", "N", "N", "N", "Ga", "Ga", "Ga", "N", "N", "N", "Ga", "Ga", "Ga", "N", "N", "N", "B", "B", "B", "B", "B", "B", "B", "B", "B", "Zr", "B", "B", "B", "B", "B", "B", "B", "B", "B", "B", "B", "B", "Zr", "B", "B", "B"], "cartesian_positions_angstrom": [[-3.19, 1.902, -13.451], [-1.531, 4.556, -13.446], [-0.06, 1.792, -13.444], [1.589, 0.939, -13.356], [0.029, 3.661, -13.355], [3.167, 3.649, -13.35], [1.88, 3.765, -11.984], [2.326, 1.998, -11.985], [0.575, 2.498, -11.983], [-4.776, 2.759, -11.421], [-1.984, 3.903, -10.551], [-2.392, 1.845, -10.552], [-0.405, 2.521, -10.551], [-1.109, 1.334, -9.983], [-0.605, 3.886, -9.982], [-3.065, 3.048, -9.981], [-0.064, 3.713, -8.078], [-1.531, 0.957, -8.078], [-3.186, 3.606, -8.077], [1.595, 2.758, -7.63], [4.783, 2.758, -7.423], [-1.594, 2.758, -7.385], [-1.593, 2.76, -5.46], [0.001, -0.001, -5.476], [1.595, 2.76, -5.555], [-3.192, 3.697, -4.883], [3.176, 3.669, -4.883], [0.017, 3.675, -4.883], [-3.188, 3.682, -2.917], [3.188, 3.682, -2.917], [0.0, 3.682, -2.917], [-1.594, 2.761, -2.277], [0.0, 0.0, -2.277], [1.594, 2.761, -2.277], [-1.594, 2.761, -0.32], [0.0, 0.0, -0.32], [1.594, 2.761, -0.32], [-3.188, 3.682, 0.32], [3.188, 3.682, 0.32], [0.0, 3.682, 0.32], [-3.188, 3.682, 2.277], [3.188, 3.682, 2.277], [0.0, 3.682, 2.277], [-1.594, 2.761, 2.917], [0.0, 0.0, 2.917], [1.594, 2.761, 2.917], [-1.593, 2.764, 4.853], [0.001, 0.003, 4.88], [1.595, 2.764, 4.853], [-3.174, 3.692, 5.514], [3.175, 3.692, 5.513], [0.0, 3.668, 5.514], [-3.152, 3.707, 7.451], [0.0, 3.644, 7.452], [-1.631, 0.946, 7.451], [-0.0, 0.004, 7.951], [-1.595, 2.765, 8.19], [1.594, 2.765, 8.191], [-4.782, 2.766, 9.811], [1.595, 2.767, 10.178], [-1.594, 2.766, 10.177], [-0.0, 3.791, 10.736], [1.504, 0.873, 10.736], [-1.503, 0.874, 10.737], [-0.026, 4.462, 12.109], [-3.849, 3.275, 12.109], [-0.907, 0.56, 12.11], [-0.039, 1.779, 13.376], [-3.224, 1.91, 13.381], [-1.52, 4.603, 13.383], [-0.07, 3.58, 13.538], [-3.063, 3.676, 13.542], [-1.65, 1.036, 13.542], [1.593, 2.769, 14.968], [-0.504, 4.556, 15.025], [-0.583, 0.926, 15.024], [-3.688, 2.802, 15.026], [3.169, 3.718, 16.573], [1.626, 4.612, 16.567], [-0.024, 1.864, 16.564], [-0.021, 3.648, 16.572], [-3.148, 3.683, 16.574], [-1.602, 4.572, 16.569], [0.518, 4.598, 18.007], [3.723, 2.776, 18.011], [0.542, 0.914, 18.01], [-1.589, 2.77, 18.591], [1.064, 3.69, 19.34], [2.665, 2.759, 19.344], [1.056, 1.838, 19.344]]}, "structure_relaxed_in_r2scan": {"lattice_angstrom": [[4.783, 2.761, 0.0], [-4.783, 2.761, 0.0], [0.002, -0.039, 34.294]], "species": ["B", "B", "B", "B", "B", "B", "B", "B", "B", "Zr", "B", "B", "B", "N", "N", "N", "Ga", "Ga", "Ga", "N", "N", "N", "Ga", "Ga", "Ga", "N", "N", "N", "Ga", "Ga", "Ga", "N", "N", "N", "Ga", "Ga", "Ga", "N", "N", "N", "Ga", "Ga", "Ga", "N", "N", "N", "Ga", "Ga", "Ga", "N", "N", "N", "Ga", "Ga", "Ga", "N", "N", "N", "Ga", "Ga", "Ga", "N", "N", "N", "B", "B", "B", "B", "B", "B", "B", "B", "B", "Zr", "B", "B", "B", "B", "B", "B", "B", "B", "B", "B", "B", "B", "Zr", "B", "B", "B"], "cartesian_positions_angstrom": [[-3.224, 1.931, -13.516], [-1.536, 4.556, -13.548], [-0.1, 1.797, -13.543], [1.534, 0.998, -13.393], [0.043, 3.662, -13.431], [3.127, 3.627, -13.408], [1.867, 3.785, -12.075], [2.354, 2.019, -12.079], [0.574, 2.458, -12.092], [-4.792, 2.76, -11.275], [-1.901, 3.764, -10.708], [-2.314, 1.986, -10.704], [-0.566, 2.518, -10.711], [-1.18, 1.279, -9.977], [-0.511, 3.854, -9.987], [-3.086, 3.143, -9.982], [-0.059, 3.708, -8.106], [-1.537, 0.959, -8.101], [-3.18, 3.613, -8.105], [1.596, 2.76, -7.591], [4.785, 2.759, -7.417], [-1.592, 2.762, -7.383], [-1.593, 2.761, -5.475], [0.002, -0.001, -5.492], [1.595, 2.761, -5.569], [-3.191, 3.698, -4.862], [3.178, 3.67, -4.863], [0.016, 3.676, -4.862], [-3.188, 3.682, -2.917], [3.188, 3.682, -2.917], [0.0, 3.682, -2.917], [-1.594, 2.761, -2.277], [0.0, 0.0, -2.277], [1.594, 2.761, -2.277], [-1.594, 2.761, -0.32], [0.0, 0.0, -0.32], [1.594, 2.761, -0.32], [-3.188, 3.682, 0.32], [3.188, 3.682, 0.32], [0.0, 3.682, 0.32], [-3.188, 3.682, 2.277], [3.188, 3.682, 2.277], [0.0, 3.682, 2.277], [-1.594, 2.761, 2.917], [0.0, 0.0, 2.917], [1.594, 2.761, 2.917], [-1.596, 2.764, 4.854], [-0.002, 0.003, 4.882], [1.592, 2.764, 4.855], [-3.177, 3.693, 5.509], [3.173, 3.693, 5.51], [-0.002, 3.669, 5.511], [-3.154, 3.708, 7.455], [-0.004, 3.644, 7.457], [-1.634, 0.948, 7.456], [-0.004, 0.006, 7.943], [-1.598, 2.767, 8.182], [1.591, 2.767, 8.179], [-4.786, 2.771, 9.809], [1.591, 2.768, 10.183], [-1.598, 2.768, 10.192], [-0.001, 3.796, 10.708], [1.497, 0.878, 10.717], [-1.508, 0.873, 10.717], [-0.02, 4.457, 12.103], [-3.871, 3.308, 12.11], [-0.912, 0.542, 12.106], [-0.032, 1.749, 13.287], [-3.236, 1.914, 13.322], [-1.484, 4.612, 13.301], [-0.065, 3.547, 13.508], [-3.012, 3.65, 13.518], [-1.651, 1.055, 13.535], [1.61, 2.745, 14.976], [-0.391, 4.512, 14.994], [-0.644, 0.848, 15.004], [-3.694, 2.898, 15.0], [3.174, 3.689, 16.58], [1.617, 4.595, 16.571], [-0.007, 1.833, 16.554], [0.003, 3.631, 16.559], [-3.14, 3.67, 16.572], [-1.578, 4.571, 16.574], [0.526, 4.579, 18.01], [3.718, 2.747, 18.02], [0.529, 0.911, 18.008], [-1.532, 2.742, 18.501], [1.102, 3.694, 19.347], [2.663, 2.684, 19.353], [1.009, 1.833, 19.352]]}}], "notes_on_the_results": {"notes": ["in cell 1 the two interfaces together hold much more N than the semiconductor's formula gives, as the search could add and remove atoms; a real contact with less N to draw on could have another barrier", "at electron barriers under 0.29 eV the Fermi level is inside r²SCAN's own conduction band, whose electrons may hold the barrier up", "the search could add or remove atoms at the chemical potentials given, as if from a reservoir, and the interface energy includes what that gained; had the two crystals been their only source, with pure elements left over, the same cells would give 1.10 J/m², or less if those elements reacted in turn"]}, "run_times": ["structure search with the learned potential PET-MAD, 2 runs (90 to 244 atoms): 491 to 1,801 s each on 16 vCPUs (AMD EPYC).", "r²SCAN relaxation in our DFT code (90 atoms): 294 s on 16 vCPUs (Intel Xeon).", "r²SCAN single point in our DFT code (90 atoms): 328 s on 16 vCPUs (AMD EPYC)."]}